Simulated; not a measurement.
{"formula": "LaAuN", "space_group": "I4/mmm", "property": "spin–orbit splittings at the band edges", "method": {"name": "r²SCAN with spin–orbit coupling", "program": "dft", "known_error": "In our tests on 11 semiconductors with no atom heavier than tellurium, r²SCAN's split-off energies were typically 5% under the measured ones (in Carrier and Wei, arXiv:cond-mat/0403409), while its gaps are usually too narrow, and its spin splittings have had only one test against measurement (Sakano et al., arXiv:1205.3005)."}, "notes": ["The bands, and so the gap, were made self-consistent with spin–orbit coupling, with no atom moved.", "The crystal has an inversion, which with time reversal keeps every level twofold, so no band's spins are split.", "Coordinates of k are in the reciprocal axes of the conventional cell."], "caution": "The crystal's structure or ground state is in some doubt; see the notes after the results.", "structure": {"cell": {"a": 3.723, "c": 18.014}, "sites": [["La", "4e", 0, 0, 0.1767], ["Au", "4e", 0, 0, 0.4298], ["N", "4e", 0, 0, 0.3072]], "relaxed_in": "r²SCAN", "starting_structure": "a calculated one from the Alexandria database"}, "values": {"r²SCAN_gap_without_the_coupling_eV": 0.43, "r²SCAN_gap_with_the_coupling_eV": 0.49, "valence_top_at": "near k = (0.5, 0.5, 0.33)", "conduction_bottom_at": "zone-boundary point k = (0, 0, 1)", "valence_spin_splitting_meV": 0, "valence_spin_splitting_coefficient_α_eV_Å": 0, "conduction_spin_splitting_meV": 0, "conduction_spin_splitting_coefficient_α_eV_Å": 0}, "ground_state": {"method": "r²SCAN", "program": "dft", "energy_above_hull_meV_per_atom": 42, "magnetic_order": "none"}, "notes_on_the_results": {"notes": ["Without the coupling, neither edge is a threefold level that lies clear of the other bands, so no split-off energy is given.", "The remaining notes are on the crystal's structure and ground state.", "In r²SCAN, a gap as narrow as this crystal's is often half the real one, or less."]}, "run_times": {"this_property": ["r²SCAN+SOC single point with band energies (6 atoms, 147 k-points, with a search for the band edges over many further k-points): 17 s on 16 vCPUs (Intel Xeon)."]}}